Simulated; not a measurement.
{"formula": "Ti4GeSi3", "space_group": "P2_1/m", "property": "lattice thermal conductivity", "of": {"temperature_K": 300}, "method": {"name": "the phonons' Boltzmann equation with three-phonon, four-phonon and isotope scattering but none by electrons, and wave-like tunnelling between branches, on forces from r²SCAN", "program": "The DFT code, phono3py 4.13 and FourPhonon 1.3, with our own scripts for the force constants", "known_error": "In our test on six metals, against the lattice's part in published calculations that have the electrons' scattering, three came within 15% and three were about 2 to 4 times too high, and four carbides and nitrides that we checked for their high values were 4 to 9 times too high."}, "notes": ["The conductivity is the ordered model's. Scattering by disorder is left out, so the disordered alloy's may be several times lower, above all where it mixes unlike masses.", "The conductivity is a mean over directions, for the perfect lattice as it is at 0 K, whether or not that survives to this temperature.", "The force constants were fitted to the forces in 86 randomly displaced supercells, without the long-range forces of Born charges, which need a gap.", "In r²SCAN the crystal has no gap, or one of under 0.1 eV. Heat that electrons carry, which is most of a good metal's, is left out, and so is their scattering of phonons. In our test, InAs, InSb and black phosphorus, whose calculated gaps are under 0.1 eV, came within 13% of their measured conductivities. Cu, TiC and θ-TaN came within 15% of the lattice's part in published calculations that have that scattering, but W was 4 times as high. Al was about 2 to 3.5 times as high as published even without it. TiN, HfN, TaC and NbC, which were checked for their high values, were 4 to 9 times as high as published lattice parts.", "The strongest bonds set the cubic forces' share, which says little of a loosely held atom.", "The carriers' medians are weighted by the heat that each mode carries, and that of the free path needn't be the product of the other two. These medians follow whichever modes still carry the heat, so more scattering can raise them.", "Branches are counted from the lowest at each wavevector.", "The phonons' mesh has 495 wavevectors, and a listed mode's share of the heat is that of all its equivalent wavevectors together. The modes nearest Γ also stand for the longer waves that the mesh misses, so their shares, and those of the lowest frequencies, depend on the mesh.", "Tunnelling between branches is in the conductivity, and is left out of the shares of the heat and of the medians. Tunnelling isn't calculated again for any figure in grains, with one isotope or without four-phonon scattering.", "The grains' walls are taken to scatter every phonon.", "The heat capacity and the diffusivity too are the vibrations' alone.", "The supercells' electrons are smeared by 0.2 eV, which weakens any anomaly that comes from the Fermi surface.", "Wavevectors q are in the reciprocal axes of the conventional cell."], "values": {"conductivity_W_per_m_K": 18, "conductivity_by_axis_W_per_m_K": {"a": 19, "b": 19, "c": 14}, "isotopically_pure_conductivity_W_per_m_K": 19, "conductivity_in_100_nm_grains_W_per_m_K": 9.7, "lattice_thermal_diffusivity_mm2_per_s": 7.4, "isochoric_heat_capacity_MJ_per_m3_K": 2.37, "heat_carriers": {"median_free_path_nm": 73, "median_speed_km_per_s": 4.0, "median_lifetime_ps": 16, "percent_of_heat_capacity_that_carries_half_the_heat": 1.1}, "frequency_below_which_heat_is_carried_cm-1": {"50%": 91, "90%": 193}, "percent_of_heat_by_frequency_cm-1": {"0 to 50": 20, "50 to 75": 19, "75 to 100": 18, "100 to 125": 15, "125 to 150": 10, "150 to 175": 6, "175 to 200": 3, "200 to 225": 3, "225 to 250": 3, "over 250": 3}, "percent_of_heat_by_branch": {"1": 23, "2": 17, "3": 24, "4": 6, "5": 9, "6": 4, "7 to 48": 18}, "modes_that_carry_the_most_heat": [{"branch": 3, "at": "q = (1/11, 1/15, 0)", "equivalent_wavevectors": 4, "frequency_cm-1": 64, "speed_km_per_s": 7.2, "lifetime_ps": 60, "percent_of_heat": 3.6}, {"branch": 3, "at": "q = (1/11, 0, 0)", "equivalent_wavevectors": 2, "frequency_cm-1": 48, "speed_km_per_s": 7.7, "lifetime_ps": 82, "percent_of_heat": 3.0}, {"branch": 3, "at": "q = (0, 0, 1/3)", "equivalent_wavevectors": 2, "frequency_cm-1": 57, "speed_km_per_s": 6.6, "lifetime_ps": 68, "percent_of_heat": 2.9}, {"branch": 3, "at": "q = (0, 1/15, 0)", "equivalent_wavevectors": 2, "frequency_cm-1": 45, "speed_km_per_s": 7.3, "lifetime_ps": 66, "percent_of_heat": 2.2}, {"branch": 1, "at": "q = (0, 1/15, 1/3)", "equivalent_wavevectors": 4, "frequency_cm-1": 39, "speed_km_per_s": 4.0, "lifetime_ps": 72, "percent_of_heat": 1.7}, {"branch": 2, "at": "q = (1/11, 0, 0)", "equivalent_wavevectors": 2, "frequency_cm-1": 27, "speed_km_per_s": 4.3, "lifetime_ps": 140, "percent_of_heat": 1.7}, {"branch": 2, "at": "q = (0, 1/15, 1/3)", "equivalent_wavevectors": 4, "frequency_cm-1": 45, "speed_km_per_s": 4.2, "lifetime_ps": 55, "percent_of_heat": 1.4}, {"branch": 1, "at": "q = (1/11, 1/15, 1/3)", "equivalent_wavevectors": 4, "frequency_cm-1": 46, "speed_km_per_s": 3.8, "lifetime_ps": 65, "percent_of_heat": 1.1}], "heat_capacity_weighted_anharmonic_linewidth_percent_of_frequency": 0.45, "cubic_forces_at_classical_thermal_displacements_percent_of_harmonic": 13, "four_phonon_percent_of_heat_carrying_phonons_scattering": 2, "tunnelling_percent_of_conductivity": 1}, "structure": {"cell": {"a": 5.018, "b": 3.649, "c": 13.133, "beta": 90.07}, "sites": [["Ti", "2e", 0.1252, 0.25, 0.0842], ["Ti", "2e", 0.1288, 0.25, 0.5871], ["Ti", "2e", 0.3662, 0.25, 0.8399], ["Ti", "2e", 0.3715, 0.25, 0.3413], ["Ge", "2e", 0.847, 0.25, 0.7737], ["Si", "2e", 0.6423, 0.25, 0.0223], ["Si", "2e", 0.6446, 0.25, 0.5214], ["Si", "2e", 0.8465, 0.25, 0.2735]], "relaxed_in": "r²SCAN", "starting_structure": "an ordered model of a disordered alloy, made by putting other elements into a structure from the Materials Project or the Crystallography Open Database and relaxing it with the learned potential PET-OMat"}, "ground_state": {"method": "r²SCAN", "program": "dft", "energy_above_hull_meV_per_atom": 14, "magnetic_order": "none"}, "notes_on_the_results": {"notes": ["The conductivity would be 2% higher without four-phonon scattering, and 1% lower in the relaxation-time approximation.", "Our own correction for the longest sound waves, which phono3py's mesh samples poorly, gives 12% of the conductivity.", "A separate calculation of its harmonic spectrum, by frozen waves, found no imaginary mode at its own wavevectors."]}, "run_times": {"this_property": ["Drawing of randomly displaced supercells: 2 s on 4 vCPUs (Intel Xeon).", "r²SCAN single point, 90 runs: from 18 s (48 atoms, 24 k-points) to 2.2 min (80 atoms, 48 k-points) on 16 vCPUs (AMD EPYC), summing to 64 min.", "phono3py and FourPhonon, phonon Boltzmann transport with three-phonon scattering and randomly sampled four-phonon processes, after a fit of force constants to given forces (16 atoms, 495 three-phonon q-points): 7.0 min on 16 vCPUs (AMD EPYC).", "Together these used 19 vCPU-hours."]}}